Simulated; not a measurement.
{"material": "amorphous Ti₀.₈Al₀.₂O₁.₉ on InGaAs₂", "family": "amorphous insulators on silicon, germanium and other cubic channels", "design": {"channel": "InGaAs2", "host": "Ti", "guest": "Al", "share": 0.2, "nitrogen": 0}, "what": "one cell of amorphous Ti₀.₈Al₀.₂O₁.₉", "formula": "Al8Ti32O76", "method": "Quenched from the melt with the learned potential PET-MAD, which also gave the vibrations, and relaxed with its cell in r²SCAN (our DFT code). The gap with vibrations is from one snapshot, so its difference from the gap at rest is noisy. A gap is at Γ. It passes over one filled level for every 20 anions, and up to as many empty ones that are spread over fewer than ten atoms. The number of empty levels that are passed over is 2 in r²SCAN, 1 in HSE06, and in dielectric-dependent PBE0 1 at rest and 2 in the snapshot. So those four gaps may not all end on the same level. With 1 empty level passed over in each, and the same filled ones, the gaps would be 3.46, 4.71, 5.32 and 4.81 eV. Our DFT code is version 0.2.0, and VASP is version 6.6.1, in our patched build r10. PET-MAD gives forces in two ways, as the gradient of its energy and by a quicker direct prediction, which needn't agree with it. This cell was quenched with the gradient, and the glasses in the method's own check against measurements with the direct forces. The optical permittivity is from r²SCAN in VASP.", "check_against_measurements": {"summary": "This method failed its check, against internal photoemission from one group on 12 channels and photoemission from seven groups on silicon. Between channels, a change in the insulator's conduction edge over the channel's valence edge was 0.68 eV off (root mean square), where 0.5 was allowed and predicting no change gives 0.70. A change of insulator was 0.69 eV off for electrons, against 0.64, and 0.87 for holes, against 0.92. Without silica, both were about twice as far off as predicting no change. Against internal photoemission, the conduction edges of insulators other than silica lay 0.5 eV too low on silicon, on average, and 0.5 eV too high on germanium. Barriers for holes were 0.7 eV too high on average, and Al₂O₃'s and HfO₂'s on silicon 0.9 to 2.3 eV too high. Nine of the alloy channels weren't compared, SiGe among them. The channel's gap, which the barrier for electrons subtracts, is unchecked, as are the density, the permittivity and the bonds.", "properties": {}}, "caveats": ["By our own rule, a cell is partly crystallised if its cations' strongest Bragg peak is over half a perfect crystal's. Glassy ones have 0.15 to 0.4 of it, and some lie between.", "The hybrid's gaps of these glasses can miss those of real films by about 2 eV either way. Silica's is 9.9 eV against a measured 8.9 (Afanas'ev and Stesmans, 2000)."], "quench_ps": 14.1, "partly_crystallised": false, "density_g_cm3": 3.162, "optical_permittivity_zz": 4.278, "gap_ev": {"r2scan": 3.481, "hse06": 4.706, "dielectric_dependent_pbe0": 5.317, "dielectric_dependent_pbe0_with_vibrations": 4.905}, "cations": {"Al": {"anions_around": 4.5, "median_bond_angstrom": 1.799}, "Ti": {"anions_around": 5.156, "median_bond_angstrom": 1.89}}, "largest_force_left_ev_angstrom": 0.048, "structure_from_learned_potential": {"lattice_angstrom": [[11.665, 0.0, 0.0], [0.0, 11.665, 0.0], [0.0, 0.0, 11.665]], "sites_fractional": [["O", 0.8331, 0.4839, 0.2104], ["Ti", 0.2292, 0.9003, 0.753], ["O", 0.7086, 0.2344, 0.8], ["Ti", 0.6694, 0.2366, 0.4368], ["Ti", 0.273, 0.9973, 0.4515], ["O", 0.8508, 0.8027, 0.7325], ["O", 0.2825, 0.8712, 0.8943], ["Ti", 0.5498, 0.0235, 0.4058], ["Al", 0.3351, 0.7497, 0.5966], ["O", 0.1706, 0.7275, 0.0738], ["O", 0.5293, 0.6901, 0.0466], ["O", 0.155, 0.3226, 0.9341], ["O", 0.7114, 0.082, 0.4172], ["O", 0.6255, 0.6523, 0.8283], ["Ti", 0.8808, 0.8689, 0.0857], ["O", 0.866, 0.0239, 0.0817], ["O", 0.7641, 0.6208, 0.0024], ["Ti", 0.9681, 0.5271, 0.6406], ["O", 0.938, 0.8076, 0.9595], ["O", 0.4371, 0.518, 0.317], ["O", 0.9759, 0.1282, 0.2683], ["Ti", 0.2158, 0.398, 0.8152], ["O", 0.6814, 0.8618, 0.8812], ["Ti", 0.7161, 0.7782, 0.271], ["O", 0.124, 0.1159, 0.6985], ["O", 0.4516, 0.8072, 0.7005], ["Ti", 0.754, 0.9297, 0.7634], ["Al", 0.1038, 0.4339, 0.4247], ["O", 0.4099, 0.4159, 0.5309], ["Ti", 0.4181, 0.4163, 0.6859], ["O", 0.9465, 0.2256, 0.756], ["Al", 0.4809, 0.9549, 0.6861], ["Ti", 0.1291, 0.224, 0.3168], ["O", 0.9172, 0.9442, 0.3925], ["O", 0.2357, 0.7432, 0.7164], ["Ti", 0.81, 0.3113, 0.7059], ["O", 0.0745, 0.9118, 0.7858], ["O", 0.2261, 0.493, 0.1505], ["O", 0.8639, 0.0195, 0.8186], ["O", 0.0505, 0.5507, 0.5034], ["Ti", 0.2236, 0.222, 0.0314], ["O", 0.3956, 0.9787, 0.3474], ["Ti", 0.8293, 0.7596, 0.5641], ["O", 0.5159, 0.2115, 0.945], ["Ti", 0.4405, 0.8783, 0.2226], ["O", 0.2775, 0.8936, 0.5734], ["Ti", 0.3638, 0.5426, 0.4525], ["Ti", 0.1031, 0.7183, 0.4399], ["O", 0.5209, 0.976, 0.5425], ["O", 0.9992, 0.5539, 0.0487], ["O", 0.029, 0.6605, 0.7552], ["O", 0.946, 0.1414, 0.539], ["Ti", 0.5696, 0.1752, 0.8057], ["Ti", 0.3264, 0.9497, 0.0206], ["O", 0.5908, 0.897, 0.2949], ["O", 0.0945, 0.6784, 0.2898], ["O", 0.5972, 0.0222, 0.7566], ["O", 0.1287, 0.1949, 0.1507], ["O", 0.6644, 0.7492, 0.6156], ["Ti", 0.8676, 0.5999, 0.114], ["O", 0.2669, 0.2818, 0.2989], ["O", 0.9376, 0.3746, 0.6062], ["O", 0.1505, 0.8695, 0.3698], ["O", 0.2061, 0.5591, 0.9004], ["O", 0.8715, 0.7354, 0.1982], ["O", 0.7178, 0.2782, 0.5763], ["O", 0.7846, 0.9432, 0.5955], ["O", 0.7673, 0.7693, 0.413], ["O", 0.0298, 0.907, 0.182], ["Ti", 0.6588, 0.7365, 0.9724], ["Ti", 0.0443, 0.2325, 0.6141], ["Ti", 0.5046, 0.6123, 0.1799], ["O", 0.6007, 0.4285, 0.9358], ["O", 0.0493, 0.1136, 0.9585], ["O", 0.3422, 0.3007, 0.0938], ["O", 0.4623, 0.4674, 0.1203], ["O", 0.4693, 0.9298, 0.0771], ["O", 0.275, 0.907, 0.1663], ["Al", 0.3242, 0.1645, 0.6727], ["Ti", 0.8795, 0.3436, 0.2427], ["Ti", 0.8455, 0.032, 0.4886], ["Ti", 0.3303, 0.4153, 0.2272], ["O", 0.8901, 0.2714, 0.1049], ["O", 0.7225, 0.8351, 0.1012], ["O", 0.2943, 0.0931, 0.9818], ["O", 0.238, 0.48, 0.3769], ["O", 0.2535, 0.295, 0.7025], ["O", 0.7579, 0.2997, 0.3284], ["O", 0.8435, 0.6085, 0.5964], ["O", 0.3784, 0.3935, 0.8651], ["O", 0.3537, 0.0263, 0.7373], ["O", 0.0261, 0.3658, 0.3091], ["O", 0.2489, 0.6772, 0.4901], ["Ti", 0.1508, 0.5781, 0.0433], ["Al", 0.1748, 0.6094, 0.7588], ["Al", 0.0375, 0.9875, 0.3176], ["Ti", 0.0084, 0.0848, 0.8145], ["O", 0.5539, 0.4971, 0.7035], ["O", 0.3104, 0.1183, 0.5296], ["O", 0.464, 0.2382, 0.7018], ["O", 0.447, 0.6514, 0.5519], ["O", 0.1498, 0.0768, 0.3777], ["O", 0.0991, 0.4675, 0.7302], ["O", 0.79, 0.4506, 0.768], ["Ti", 0.555, 0.6795, 0.6792], ["Al", 0.9768, 0.79, 0.8121], ["O", 0.5278, 0.181, 0.401], ["O", 0.6423, 0.6459, 0.247], ["Al", 0.6579, 0.5036, 0.8217], ["Ti", 0.9676, 0.1381, 0.1054], ["Ti", 0.4734, 0.3626, 0.9844], ["Ti", 0.1475, 0.8048, 0.2073], ["O", 0.1203, 0.2939, 0.486], ["O", 0.9866, 0.7722, 0.527], ["O", 0.4094, 0.7296, 0.2385], ["O", 0.305, 0.5244, 0.7061]]}, "structure_after_r2scan": {"lattice_angstrom": [[11.441, -0.057, 0.134], [-0.057, 11.757, -0.435], [0.134, -0.435, 11.588]], "sites_fractional": [["O", 0.8153, 0.4757, 0.1863], ["Ti", 0.2455, 0.8938, 0.7602], ["O", 0.7155, 0.2508, 0.813], ["Ti", 0.6657, 0.2338, 0.4467], ["Ti", 0.2772, 0.9853, 0.4511], ["O", 0.8633, 0.8123, 0.7398], ["O", 0.3096, 0.8753, 0.8986], ["Ti", 0.5496, 0.0164, 0.4018], ["Al", 0.3429, 0.7495, 0.5928], ["O", 0.1805, 0.6837, 0.0778], ["O", 0.5175, 0.7487, 0.0895], ["O", 0.1568, 0.3645, 0.9458], ["O", 0.7139, 0.0803, 0.4167], ["O", 0.5946, 0.6748, 0.8516], ["Ti", 0.9148, 0.8487, 0.0938], ["O", 0.9011, 0.997, 0.066], ["O", 0.7424, 0.6211, 0.9844], ["Ti", 0.9542, 0.5345, 0.6429], ["O", 0.9544, 0.7797, 0.9602], ["O", 0.4292, 0.5205, 0.3149], ["O", 0.0051, 0.0976, 0.2516], ["Ti", 0.213, 0.3973, 0.8], ["O", 0.6823, 0.8781, 0.8968], ["Ti", 0.717, 0.7679, 0.2725], ["O", 0.0796, 0.0974, 0.6734], ["O", 0.4482, 0.8179, 0.7046], ["Ti", 0.7535, 0.9271, 0.7657], ["Al", 0.0947, 0.4276, 0.4326], ["O", 0.4456, 0.411, 0.5234], ["Ti", 0.446, 0.4202, 0.6817], ["O", 0.9432, 0.246, 0.7569], ["Al", 0.4857, 0.9599, 0.6832], ["Ti", 0.1288, 0.212, 0.3199], ["O", 0.9223, 0.9369, 0.3772], ["O", 0.2441, 0.7344, 0.7151], ["Ti", 0.8042, 0.3321, 0.7097], ["O", 0.0926, 0.9051, 0.7977], ["O", 0.1963, 0.4737, 0.162], ["O", 0.8552, 0.0343, 0.8203], ["O", 0.0473, 0.5532, 0.5087], ["Ti", 0.2049, 0.2393, 0.0254], ["O", 0.3988, 0.9683, 0.3405], ["Ti", 0.8314, 0.7658, 0.564], ["O", 0.5066, 0.2213, 0.934], ["Ti", 0.4499, 0.8725, 0.1975], ["O", 0.283, 0.8882, 0.5761], ["Ti", 0.3691, 0.5289, 0.4648], ["Ti", 0.1119, 0.7142, 0.4427], ["O", 0.5258, 0.9686, 0.5381], ["O", 0.9881, 0.5381, 0.0233], ["O", 0.0319, 0.6552, 0.7455], ["O", 0.9293, 0.1554, 0.5202], ["Ti", 0.5779, 0.1849, 0.7994], ["Ti", 0.3354, 0.9719, 0.0218], ["O", 0.595, 0.8879, 0.2894], ["O", 0.1059, 0.6625, 0.296], ["O", 0.6047, 0.0284, 0.754], ["O", 0.1119, 0.2298, 0.1482], ["O", 0.669, 0.7752, 0.6516], ["Ti", 0.8531, 0.5859, 0.0928], ["O", 0.2673, 0.2707, 0.2915], ["O", 0.9257, 0.3783, 0.6008], ["O", 0.1618, 0.8593, 0.3759], ["O", 0.2112, 0.5612, 0.8847], ["O", 0.8714, 0.7098, 0.194], ["O", 0.6986, 0.2863, 0.5925], ["O", 0.7977, 0.9429, 0.5961], ["O", 0.761, 0.766, 0.4186], ["O", 0.056, 0.8684, 0.1813], ["Ti", 0.6516, 0.7661, 0.9906], ["Ti", 0.0361, 0.2324, 0.6092], ["Ti", 0.4759, 0.6222, 0.1934], ["O", 0.5966, 0.4387, 0.9378], ["O", 0.051, 0.1479, 0.9519], ["O", 0.3404, 0.309, 0.0866], ["O", 0.4303, 0.5013, 0.101], ["O", 0.4805, 0.969, 0.0838], ["O", 0.2846, 0.9008, 0.1496], ["Al", 0.3357, 0.164, 0.672], ["Ti", 0.8629, 0.3507, 0.2494], ["Ti", 0.848, 0.0255, 0.481], ["Ti", 0.3137, 0.4129, 0.2275], ["O", 0.8637, 0.2442, 0.1298], ["O", 0.7414, 0.8329, 0.1118], ["O", 0.2749, 0.1035, 0.9867], ["O", 0.2389, 0.4623, 0.3916], ["O", 0.2258, 0.2616, 0.7148], ["O", 0.7435, 0.3159, 0.345], ["O", 0.8343, 0.6147, 0.5947], ["O", 0.3806, 0.3976, 0.8476], ["O", 0.3583, 0.0346, 0.7403], ["O", 0.0087, 0.3593, 0.3201], ["O", 0.2588, 0.6677, 0.4888], ["Ti", 0.1447, 0.5358, 0.0256], ["Al", 0.1801, 0.6016, 0.7443], ["Al", 0.0572, 0.9648, 0.3102], ["Ti", 0.9931, 0.1079, 0.8085], ["O", 0.5677, 0.5145, 0.7138], ["O", 0.3167, 0.1111, 0.5306], ["O", 0.4699, 0.2456, 0.6946], ["O", 0.458, 0.6477, 0.5598], ["O", 0.1616, 0.0673, 0.375], ["O", 0.0984, 0.4588, 0.7174], ["O", 0.7942, 0.4757, 0.7759], ["Ti", 0.5548, 0.6913, 0.6951], ["Al", 0.9906, 0.7888, 0.8122], ["O", 0.5258, 0.173, 0.4066], ["O", 0.628, 0.6437, 0.2461], ["Al", 0.6677, 0.5378, 0.8549], ["Ti", 0.9698, 0.1333, 0.1025], ["Ti", 0.4635, 0.3739, 0.9755], ["Ti", 0.1888, 0.768, 0.2082], ["O", 0.1196, 0.2889, 0.483], ["O", 0.9864, 0.7756, 0.5264], ["O", 0.3633, 0.7318, 0.2445], ["O", 0.3074, 0.506, 0.6827]]}, "run_times": ["r²SCAN and HSE06 on the channel's crystal in our DFT code (8 atoms): 279 s on 16 vCPUs (AMD EPYC).", "melt and quench of the insulator on the channel with PET-MAD, 10 runs (245 atoms): 866 to 1,718 s each on 16 vCPUs (AMD EPYC, Intel Xeon).", "r²SCAN relaxation of the stack in our DFT code, 10 runs (245 atoms): 226 to 738 s each on 16 vCPUs (AMD EPYC, Intel Xeon).", "melt, quench and vibrations of the glass with PET-MAD, on its energy's gradient, 6 runs (116 atoms): 3,878 to 4,154 s each on 4 vCPUs (AMD EPYC).", "r²SCAN relaxation of the glass in our DFT code, 6 runs (116 atoms): 166 to 371 s each on 16 vCPUs (AMD EPYC).", "levels of the glass in our DFT code, once with HSE06 and twice with dielectric-dependent PBE0, 6 runs (116 atoms): 384 to 989 s each on 16 vCPUs (AMD EPYC, Intel Xeon)."]}